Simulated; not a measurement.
{"formula": "MgPd2Ga2", "space_group": "C2/c", "property": "orbital make-up of the electronic states", "method": {"name": "r²SCAN, with Löwdin's projections of the states", "program": "our DFT code", "known_error": "In our tests on 61 crystals, our DFT code and VASP agreed within 0.05 eV on a centre and 1 point on a share nine times in ten, but another choice of orbitals often changes a share by 10 to 60% of itself, and typically moves a centre by 0.1 eV, or by 0.3 for an early metal's d and 0.7 for a metal's p."}, "notes": ["Our DFT code projects the states on free atoms' orbitals, made orthogonal by Löwdin's method, and our own script averages over energy, so counts and shares are approximate.", "A shell's centre is the mean energy of the middle 80% of its filled states, over all its element's atoms, and its marks are the means around their 10% and 90% points. Its count includes its share of the bonds, so a formally empty shell has one too.", "Energies are from the Fermi level, and states are counted down to −12 eV, or −17 for Ga 4s and Ga 4p. A shell may have gaps between its marks, so its centre is a mean and needn't be a level. Weight in a distant band can pull a mark far out, and the centre too.", "Densities of states are of both spins, and are converged to about 5%, except beside narrow peaks and in dips. Those at the Fermi level are averaged over about 0.1 eV, so beside a steep edge they take in its tail.", "The rest of the states lies in shells that aren't named, such as most elements' outer s, or in no orbital, as between the atoms. Most metals' empty p shells aren't projected on, so their neighbours' counts and shares take in part of that weight."], "structure": {"cell": {"a": 7.482, "b": 6.486, "c": 6.8, "beta": 103.86}, "sites": [["Mg", "4e", 0, 0.1414, 0.25], ["Pd", "8f", 0.1541, 0.2239, 0.6607], ["Ga", "8f", 0.1693, 0.4351, 0.9825]], "relaxed_in": "r²SCAN", "starting_structure": "a calculated one from the Alexandria database"}, "values": {"filled_shells": {"Pd 4d": {"electrons_per_atom": 9.4, "centre_eV": -3.59, "lower_mark_eV": -5.1, "upper_mark_eV": -2.2}, "Ga 4s": {"electrons_per_atom": 1.2, "centre_eV": -6.74, "lower_mark_eV": -9.4, "upper_mark_eV": -1.6}, "Ga 4p": {"electrons_per_atom": 2.3, "centre_eV": -3.56, "lower_mark_eV": -7.5, "upper_mark_eV": -0.6}}, "states_at_the_fermi_level_per_eV_per_atom": 0.24, "mean_states_per_eV_per_atom_in_ranges_from_the_fermi_level": {"−1.5 to 0 eV": 0.35, "−0.3 to 0 eV": 0.31, "0 to 0.3 eV": 0.27, "0 to 1.5 eV": 0.26}, "shares_at_the_fermi_level_percent": {"Ga 4p": 49, "Pd 4d": 28, "Ga 4s": 8, "the rest": 15}, "states_at_the_fermi_level_per_eV_per_atom_of_its_element": {"Pd 4d": 0.17, "Ga 4s": 0.05, "Ga 4p": 0.3}}, "ground_state": {"method": "r²SCAN", "program": "our DFT code", "energy_above_hull_meV_per_atom": 28, "magnetic_order": "none"}, "notes_on_the_results": {"notes": ["Within 1.5 eV of the Fermi level the density of states, per eV and atom and averaged over about 0.1 eV, is highest (0.40) at −0.55 eV. Within 1.5 eV of the Fermi level it is lowest (0.23) at +1.30 eV."]}, "run_times": {"this_property": ["Our DFT code, r²SCAN single point with density of states (10 atoms, 384 k-points, 1,960-point k-mesh for the density of states): 45 s on 16 vCPUs (AMD EPYC)."]}}